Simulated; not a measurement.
{"formula": "Gd3OSF5", "space_group": "Pm", "property": "relaxed structure and formation energy", "method": {"name": "r²SCAN", "program": "dft", "known_error": "On oxides and halides in our tests, it missed measured formation enthalpies by 0.07 eV per atom and volumes by 1% on average. Its competing phases and elements may have used any of our builds. Put on one zero, their energies agreed within 0.13 meV per atom in nine of ten, but about one magnetic run in fifty ended in another state."}, "notes": ["A learned potential took the relaxation's first steps, and DFT finished it. No distortion of lower symmetry was looked for, except any that an order of spins or orbitals brings, so the crystal may be unstable against one.", "The hull is built from a list of measured and predicted phases of these elements, in the same method. Most of those were relaxed by a learned potential and then loosely by DFT, which in a few left the potential's cell as it was.", "A label such as Gd1 counts that element's sites, in the structure's order.", "Our list of phases has no other structure of this formula, so none was compared.", "The relaxed crystal is itself among the listed phases, one from the Materials Project.", "Its gap is called direct or indirect in the zone of the magnetic cell, which is twice as large as the crystal's primitive cell and folds its bands.", "The gap of a halide in r²SCAN is typically 25 to 35% too narrow, by our tests.", "r²SCAN can choose the wrong magnetic order, or give one to a crystal that really has none."], "caution": "Some of these results are doubtful; see the notes after them.", "values": {"formation_energy_eV_per_atom": -3.998, "energy_above_hull_meV_per_atom": 1, "cohesive_energy_eV_per_atom": 6.22, "band_gap_eV": 3.47, "gap_is_direct": true, "least_direct_gap_eV": 3.47, "density_g_per_cm3": 7.01, "volume_Å3_per_atom": 14.56, "magnetic_order": "antiferromagnetic", "kind_of_order_is_decided_in_this_method": false, "net_moment_μB_per_formula_unit": 0.0, "dimensions_of_bonding": 3, "is_polar": true, "nearest_neighbours_Å": {"Gd–O": 2.26, "Gd–F": 2.3, "Gd–S": 2.89}, "neighbours": {"Gd1 and Gd2": "1 O at 2.26 to 2.27 Å, 6 F at 2.30 to 2.50 Å and 2 S at 2.90 Å", "Gd3": "2 O at 2.33 and 2.37 Å, 5 F (2 at 2.36, 2 at 2.43 and 1 at 2.44 Å) and 2 S at 2.91 Å", "Gd4 and Gd5": "5 F at 2.31 to 2.52 Å, 2 O at 2.33 to 2.34 Å and 2 S at 3.02 Å [more S from 3.89 Å]", "Gd6": "7 F at 2.31 to 2.41 Å and 2 S at 2.89 Å", "O1 and O2": "4 Gd at 2.26 to 2.37 Å", "S1": "6 Gd (2 at 2.89 and 4 at 3.02 Å)", "S2": "6 Gd (4 at 2.90 and 2 at 2.91 Å)", "F1, F2, F3 and F10": "3 Gd at 2.30 to 2.44 Å", "F4 and F9": "4 Gd at 2.41 to 2.52 Å", "F5 and F8": "3 Gd at 2.31 to 2.36 Å", "F6 and F7": "4 Gd at 2.36 to 2.46 Å"}, "shortest_distances_of_other_pairs_Å": {"Gd–Gd": 3.71}, "lowest_mixture_of_other_formulas": [{"formula": "GdF3", "space_group": "Pnma", "share_of_atoms": 0.6, "formation_energy_eV_per_atom": -4.412, "structure_is_by_analogy": true}, {"formula": "Gd2O2S", "space_group": "P-3m1", "share_of_atoms": 0.25, "formation_energy_eV_per_atom": -3.422, "structure_is_from": "the Materials Project"}, {"formula": "GdSF", "space_group": "P4/nmm", "share_of_atoms": 0.15, "formation_energy_eV_per_atom": -3.308, "structure_is_from": "the Materials Project"}], "energy_above_that_mixture_meV_per_atom": 1}, "structure": {"cell": {"a": 9.454, "b": 3.724, "c": 9.509, "beta": 119.56}, "sites": [["Gd", "1a", 0, 0, 0], ["Gd", "1a", 0.1671, 0, 0.6868], ["Gd", "1a", 0.4516, 0, 0.1384], ["Gd", "1b", 0.2725, 0.5, 0.3755], ["Gd", "1b", 0.5725, 0.5, 0.868], ["Gd", "1b", 0.7455, 0.5, 0.5573], ["O", "1a", 0.251, 0, 0.2196], ["O", "1a", 0.4321, 0, 0.8842], ["S", "1a", 0.539, 0, 0.6039], ["S", "1b", 0.1952, 0.5, 0.9337], ["F", "1a", 0.1429, 0, 0.4336], ["F", "1a", 0.7102, 0, 0.3917], ["F", "1a", 0.7551, 0, 0.9977], ["F", "1a", 0.9152, 0, 0.7054], ["F", "1b", 0.0123, 0.5, 0.1534], ["F", "1b", 0.2983, 0.5, 0.6458], ["F", "1b", 0.4906, 0.5, 0.3184], ["F", "1b", 0.5969, 0.5, 0.1224], ["F", "1b", 0.8235, 0.5, 0.8397], ["F", "1b", 0.9892, 0.5, 0.5559]], "relaxed_in": "r²SCAN", "before_relaxation": {"source": "a calculated one from the Materials Project", "space_group": "Pm", "cell": {"a": 9.534, "b": 3.752, "c": 9.595, "beta": 119.51}, "sites": [["Gd", "1a", 0, 0, 0], ["Gd", "1a", 0.1649, 0, 0.6866], ["Gd", "1a", 0.4481, 0, 0.1363], ["Gd", "1b", 0.2715, 0.5, 0.3749], ["Gd", "1b", 0.5707, 0.5, 0.8679], ["Gd", "1b", 0.7428, 0.5, 0.5561], ["O", "1a", 0.2497, 0, 0.2189], ["O", "1a", 0.4301, 0, 0.8836], ["S", "1a", 0.5372, 0, 0.6035], ["S", "1b", 0.1936, 0.5, 0.9331], ["F", "1a", 0.1416, 0, 0.4335], ["F", "1a", 0.7074, 0, 0.3908], ["F", "1a", 0.7538, 0, 0.9977], ["F", "1a", 0.9145, 0, 0.705], ["F", "1b", 0.0118, 0.5, 0.1531], ["F", "1b", 0.2974, 0.5, 0.6461], ["F", "1b", 0.4879, 0.5, 0.3181], ["F", "1b", 0.5944, 0.5, 0.1216], ["F", "1b", 0.8214, 0.5, 0.8379], ["F", "1b", 0.9871, 0.5, 0.5548]]}}, "notes_on_the_results": {"notes": ["Through their 1 O, 2 S and 6 F, Gd1 and Gd2 each share faces with 4 Gd, edges with 6 Gd, and corners with 4 Gd. Through their 2 O, 2 S and 5 F, Gd3 to Gd5 each share faces with 4 Gd, edges with 6 Gd, and corners with 4 Gd. Through its 2 S and 7 F, Gd6 shares faces with 4 Gd, edges with 6 Gd, and corners with 4 Gd.", "The formation energy is relative to ferromagnetic hcp Gd, O₂ molecules, orthorhombic S₈ and F₂ molecules.", "The magnetic order is undecided, since the lowest states are too close to rank with confidence.", "The gap depends on the order: in r²SCAN and on the same k-points, another state, with a net moment of 7.0 μB per formula unit, has a gap that is 0.07 eV narrower."]}, "run_times": {"relaxation_and_ground_state": ["The learned potential PET-OMat, first guess at the structure, which DFT may not use (20 atoms): 10 s on 4 vCPUs (Intel Xeon).", "r²SCAN single point, 23 runs (20 atoms, spin-polarised): from 19 s to 70 s (both of those: 24 k-points, light settings) on 4 vCPUs (Intel Xeon), summing to 16 min.", "r²SCAN single point, 27 runs (spin-polarised): from 8 s (40 atoms, 12 k-points, light settings) to 1.7 min (40 atoms, 72 k-points) on 16 vCPUs, summing to 12 min.", "r²SCAN relaxation (20 atoms, 32 k-points, spin-polarised, 5 steps): 23 s on 16 vCPUs (Intel Xeon).", "r²SCAN single point with band energies, 2 runs (40 atoms, 72 k-points, spin-polarised): 1.8 min (bands at 29 k-points) and 6.5 min (bands at 95 k-points) on 16 vCPUs (Intel Xeon).", "Together these used 6.6 vCPU-hours."]}}